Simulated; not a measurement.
{"formula": "Rb3K3MgBr8", "space_group": "R-3m", "property": "refractive index and optical absorption", "method": {"name": "r²SCAN+rVV10 by independent particles, moved to HSE06's gap, without excitons, local fields, phonons or spin–orbit coupling", "program": "dft", "known_error": "In our tests on 54 crystals with direct gaps over 1.2 eV, it missed the refractive index measured below the gap by 3% on average, while Abbe numbers were about a quarter too high, and absorption near the edge was often only half the measured."}, "notes": ["The onsets rest on HSE06's gap, which is too narrow in such halides, and leave out excitons, which lower a real edge and so take back part of that error. In our tests on five, that gap lay from 1.5 eV under the measured edge of absorption to 0.3 above it.", "The remaining notes are on the crystal's structure and ground state.", "The gap of a halide in r²SCAN+rVV10 is typically 25 to 35% too narrow, by our tests."], "caution": "Some of these results are doubtful; see the notes after them.", "structure": {"cell": {"a": 9.425, "c": 22.335}, "sites": [["Rb", "9d", 0.5, 0, 0.5], ["K", "9e", 0.5, 0, 0], ["Mg", "3b", 0, 0, 0.5], ["Br", "6c", 0, 0, 0.2547], ["Br", "18h", 0.1359, 0.8641, 0.5715]], "relaxed_in": "r²SCAN+rVV10", "starting_structure": "a calculated one from the Alexandria database"}, "values": {"refractive_index_at_long_wavelengths": 1.6, "electronic_permittivity": 2.56, "refractive_index_at_589_nm": 1.62, "refractive_index_at_589_nm_by_polarisation": {"across c": 1.63, "along c": 1.62}, "birefringence_at_long_wavelengths": 0.004, "birefringence_at_589_nm": 0.004, "abbe_number": 38, "onset_of_direct_absorption_at_1_per_μm_eV": 5.34, "onset_above_band_gap_eV": 0.04, "onset_of_direct_absorption_at_10_per_μm_eV": 6.33, "direct_absorption_at_589_nm_per_μm": 0, "efficiency_of_an_ideal_solar_cell_0.5_μm_thick_by_direct_absorption_percent": 0.0}, "ground_state": {"method": "r²SCAN+rVV10", "program": "dft", "energy_above_hull_meV_per_atom": 33, "magnetic_order": "none"}, "notes_on_the_results": {"notes": ["Every transition is moved up by 0.64 eV, which makes the least direct gap 5.32 eV, as in HSE06. That is also its band gap, to within 0.02 eV.", "The transition across r²SCAN+rVV10's least direct gap, at Γ, is allowed: its Kane energy 2|p|²/m is 5.41 eV, as a mean over polarisations (5.5 across c and 5.3 along c). That is summed over the 3 transitions within about 0.03 eV of the lowest.", "The polarisations' onsets lie close together: their spread, from where one reaches 1 per μm to where all do, is 0.01 eV.", "Up to 12 eV, the mean ε₂, smoothed by 0.1 eV, has peaks of 3.8 at 8.6 eV and 4.2 at 10.2 eV.", "Spin–orbit coupling, which is left out, narrows the least direct gap by 0.16 eV, and may move the onsets by as much."]}, "run_times": {"this_property": ["HSE06 single point (15 atoms, 2×2×2 k-mesh): 14 s on 16 vCPUs (Intel Xeon).", "r²SCAN+rVV10 single point with independent-particle optics (15 atoms, 3×3×3 k-mesh, 156 bands, k·p interpolation between the k-points): 80 s on 4 vCPUs (Intel Xeon).", "r²SCAN+rVV10 single point with independent-particle optics (15 atoms, 3×3×3 k-mesh, 1 k-point for the optics, 51 empty bands): 50 s on 4 vCPUs (Intel Xeon).", "Together these used 12 vCPU-minutes."]}}